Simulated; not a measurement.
{"formula": "SmRh2Ge2", "space_group": "I4/mmm", "property": "orbital make-up of the electronic states", "method": {"name": "r²SCAN, with Löwdin's projections of the states", "program": "our DFT code", "known_error": "In our tests on 61 crystals, our DFT code and VASP agreed within 0.05 eV on a centre and 1 point on a share nine times in ten, but another choice of orbitals often changes a share by 10 to 60% of itself, and typically moves a centre by 0.1 eV, or by 0.3 for an early metal's d and 0.7 for a metal's p."}, "notes": ["Our DFT code projects the states on free atoms' orbitals, made orthogonal by Löwdin's method, and our own script averages over energy, so counts and shares are approximate.", "A shell's centre is the mean energy of the middle 80% of its filled states, over all its element's atoms, and its marks are the means around their 10% and 90% points. Its count includes its share of the bonds, so a formally empty shell has one too.", "Energies are from the Fermi level, and states are counted down to −12 eV, or −17 for Sm 5d, Ge 4s and Ge 4p. A shell may have gaps between its marks, so its centre is a mean and needn't be a level. Weight in a distant band can pull a mark far out, and the centre too.", "Densities of states are of both spins, and are converged to about 5%, except beside narrow peaks and in dips. Those at the Fermi level are averaged over about 0.1 eV, so beside a steep edge they take in its tail.", "The rest of the states lies in shells that aren't named, such as most elements' outer s, or in no orbital, as between the atoms. Most metals' empty p shells aren't projected on, so their neighbours' counts and shares take in part of that weight.", "The d shell of Sm is wide enough to take in part of the neighbours' states, so its weight in the filled states and at the Fermi level can be too high.", "The remaining notes are on the crystal's structure and ground state.", "Sm is calculated as trivalent, with its 4f electrons held in the core, so their moment and levels are left out. Its PAW file is pslibrary's, regenerated with an added f projector that was set by agreement with VASP."], "caution": "The crystal's structure or ground state is in some doubt; see the notes after the results.", "structure": {"cell": {"a": 4.133, "c": 10.391}, "sites": [["Sm", "2a", 0, 0, 0], ["Rh", "4d", 0, 0.5, 0.25], ["Ge", "4e", 0, 0, 0.3764]], "relaxed_in": "r²SCAN", "starting_structure": "a calculated one from the Materials Project"}, "values": {"filled_shells": {"Sm 5d": {"electrons_per_atom": 2.1, "centre_eV": -2.81, "lower_mark_eV": -8.0, "upper_mark_eV": -0.4}, "Rh 4d": {"electrons_per_atom": 8.3, "centre_eV": -3.12, "lower_mark_eV": -5.2, "upper_mark_eV": -1.5}, "Ge 4s": {"electrons_per_atom": 1.3, "centre_eV": -9.63, "lower_mark_eV": -11.0, "upper_mark_eV": -5.0}, "Ge 4p": {"electrons_per_atom": 2.8, "centre_eV": -3.86, "lower_mark_eV": -6.3, "upper_mark_eV": -1.2}}, "states_at_the_fermi_level_per_eV_per_atom": 0.52, "mean_states_per_eV_per_atom_in_ranges_from_the_fermi_level": {"−1.5 to 0 eV": 0.46, "−0.3 to 0 eV": 0.39, "0 to 0.3 eV": 0.51, "0 to 1.5 eV": 0.52}, "shares_at_the_fermi_level_percent": {"Rh 4d": 41, "Sm 5d": 30, "Ge 4p": 21, "Ge 4s": 2, "the rest": 5}, "states_at_the_fermi_level_per_eV_per_atom_of_its_element": {"Sm 5d": 0.79, "Rh 4d": 0.53, "Ge 4s": 0.026, "Ge 4p": 0.27}}, "ground_state": {"method": "r²SCAN", "program": "our DFT code", "energy_above_hull_meV_per_atom": 0, "magnetic_order_without_4f_moments": "none"}, "notes_on_the_results": {"notes": ["Within 1.5 eV of the Fermi level the density of states, per eV and atom and averaged over about 0.1 eV, is highest (0.81) at +0.65 eV. It stays above half of that from −0.13 to +1.08 eV. Within 1.5 eV of the Fermi level it is lowest (0.31) at the upper end of that range.", "The remaining notes are on the crystal's structure and ground state.", "Learned potentials relaxed some other structures of this formula and put them higher, and DFT didn't calculate them, so one may still be lower."]}, "run_times": {"this_property": ["Our DFT code, r²SCAN single point with density of states (5 atoms, 9×9×9 k-mesh, 17×17×17 k-mesh for the density of states): 25 s on 4 vCPUs (AMD EPYC)."]}}